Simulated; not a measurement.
{"material": "amorphous Hf₄₄Nb₃₀Zr₁₆Ta₁₀ oxide", "family": "amorphous high-κ oxides", "design": {"base": "Hf", "second": "Ta", "second_percent": 10, "third": "Nb", "third_percent": 30, "fourth": "Zr", "fourth_percent": 16, "nitrogen": 0}, "nominal_atomic_percent": {"Hf": 13.75, "Nb": 9.38, "O": 68.75, "Ta": 3.12, "Zr": 5.0}, "method": "One cell of this glass, which learned potentials quenched from the melt and DFT then relaxed. One cell's values scatter about the glass's. Springs kept the hot anions from pairing. So fast a quench leaves more disorder than a real glass has, and the composition may really crystallise or unmix. VASP then calculated the cells in r²SCAN+rVV10 at one k-point, without spin. A cell counts as relaxed if no force is over 0.15 eV/Å. A learned potential proposes how the ions follow a strain or a field, and directions in which it slides are pinned. That can leave one cell's modulus a fifth too high. The moduli are Voigt's averages, an upper bound. Neighbours are counted within 1.32 times the cation's usual distance to its three nearest anions, and their means are over the cations. The mean bond length averages each kind of bond's median. The formation energy is from the elements' crystals and molecules, whose runs had their own cutoff and k-meshes, with no correction. The electrons' responses are plain r²SCAN's. The spectrum is of independent electrons on a finer mesh, with the empty bands raised by HSE06's shift. Tauc's line is fitted where α is 30,000 to 200,000 per cm, and no gap is given where it ends well below the cells' lowest transitions. The index is at 633 nm, from ε∞ in a finite field, with that spectrum's dispersion.", "check_against_measurements": {"summary": "Against measurements on dense films and bulk glasses of oxides and oxynitrides, this method's mean error, and its root-mean-square error in a change, were: density 1% low and 5% (45 cases); Young's modulus 18% low and 21% (29 cases); index 1% high and 3% (34 cases); dielectric constant κ 3% low and 37% (76 cases); Tauc gap 13% low and 23% (31 cases, and 1 with no value). Over amorphous materials of all sorts, they were 1% high and 2% for 50 bond lengths, and 1% high and 13% for 53 coordination numbers. No formation energy or thermal conductivity was compared.", "properties": {"density": {"bar": "met", "least_change_taken_as_resolved": "12%"}, "Young's modulus": {"bar": "missed, with an error in a change of 21% (23% among films), against a bar of 11% and 64% for predicting no change", "least_change_taken_as_resolved": "26%"}, "refractive index": {"bar": "missed, with an error in a change of 4.1% among films, against a bar of 3.5% and 19% for predicting no change", "least_change_taken_as_resolved": "7%"}, "dielectric constant κ": {"bar": "missed, with an error in a change of 37% (45% among films), against a bar of 15% and 90% for predicting no change", "least_change_taken_as_resolved": "57%"}, "Tauc gap": {"bar": "missed, with an error in a change of 23%, against a bar of 9% and 39% for predicting no change", "least_change_taken_as_resolved": "26%"}, "mean bond length": {"bar": "missed, with an error in a change of 2.7% among films, against a bar of 2% and 22% for predicting no change", "least_change_taken_as_resolved": "4%"}, "mean coordination number": {"bar": "missed, with an error in a change of 13% (15% among films), against a bar of 10% and 69% for predicting no change", "least_change_taken_as_resolved": "17%"}}}, "atoms_in_the_cell": {"Hf": 14, "Nb": 9, "O": 68, "Ta": 3, "Zr": 5}, "density_g_per_cm3": 6.849, "mean_coordination": 6.129, "mean_bond_length_angstrom": 2.052, "formation_energy_ev_per_atom": -3.344, "static_dielectric_constant": 23.162, "refractive_index": 2.123, "tauc_gap_ev": 4.325, "electronic_dielectric_constant": 4.331, "hse06_gap_between_levels_at_gamma_ev": 4.504, "failures": ["It gave no elastic constants. They came out unstable, which this method's noise can cause."], "structure_from_the_learned_potential": {"cubic_cell_side_angstrom": 11.001, "positions_angstrom": {"Hf": [[2.834, 2.878, 8.728], [1.032, 0.558, 10.844], [1.848, 8.039, 10.927], [4.788, 5.756, 10.363], [10.139, 4.371, 3.077], [2.084, 0.38, 5.826], [5.6, 4.696, 7.517], [6.923, 7.998, 8.538], [5.407, 9.612, 10.697], [1.266, 8.482, 7.188], [2.37, 4.211, 0.898], [5.705, 2.4, 10.148], [3.833, 4.112, 3.879], [3.225, 9.767, 2.49]], "Nb": [[1.728, 1.658, 2.846], [9.476, 6.491, 10.633], [8.418, 9.202, 1.932], [10.448, 3.388, 0.053], [9.537, 9.816, 6.807], [1.214, 3.557, 5.586], [2.077, 6.948, 3.562], [8.56, 0.245, 9.888], [10.471, 6.579, 5.486]], "O": [[5.826, 3.742, 3.21], [2.894, 9.742, 6.989], [7.124, 3.691, 6.756], [10.946, 6.263, 3.622], [0.353, 6.722, 10.261], [6.479, 2.751, 1.036], [9.091, 10.439, 0.524], [8.102, 5.095, 3.096], [3.673, 5.188, 8.488], [5.429, 5.414, 1.224], [5.097, 9.137, 8.519], [3.622, 9.018, 0.546], [8.632, 7.22, 9.233], [9.578, 9.878, 3.152], [7.966, 5.585, 0.416], [6.268, 6.561, 7.35], [8.985, 0.161, 5.603], [5.926, 0.288, 7.229], [9.148, 3.381, 1.395], [6.125, 5.868, 4.739], [0.58, 1.805, 5.606], [2.171, 1.2, 9.466], [2.255, 7.708, 8.83], [8.596, 6.153, 5.608], [6.129, 4.525, 9.511], [1.18, 2.466, 0.916], [4.182, 0.145, 5.41], [10.287, 1.563, 10.372], [1.433, 7.646, 5.244], [2.092, 10.93, 3.835], [0.506, 10.233, 6.311], [3.349, 2.909, 2.226], [8.903, 2.904, 4.07], [2.818, 6.054, 10.886], [0.872, 3.403, 3.417], [10.557, 8.807, 8.089], [4.724, 3.878, 5.777], [10.603, 4.464, 5.362], [3.508, 8.11, 3.685], [7.854, 8.733, 6.842], [2.371, 5.131, 4.927], [3.874, 3.471, 10.604], [7.572, 8.125, 3.576], [2.822, 2.421, 4.552], [9.318, 7.744, 1.085], [6.337, 1.887, 4.694], [2.981, 1.756, 7.015], [1.557, 3.96, 7.437], [0.857, 9.646, 10.542], [7.639, 0.528, 2.642], [1.392, 3.999, 9.964], [2.923, 5.473, 2.536], [0.23, 4.806, 1.277], [2.237, 0.277, 1.44], [9.773, 4.618, 9.871], [4.899, 2.68, 8.253], [0.444, 6.438, 7.207], [7.299, 9.838, 9.606], [5.144, 0.571, 10.618], [4.728, 10.983, 2.614], [6.624, 9.336, 1.21], [9.963, 8.329, 5.49], [7.577, 1.783, 9.762], [5.769, 7.453, 10.187], [10.951, 1.137, 2.738], [5.557, 8.571, 5.618], [9.386, 0.106, 8.255], [1.596, 8.016, 2.011]], "Ta": [[7.063, 7.389, 5.176], [4.831, 9.836, 6.758], [7.023, 4.534, 1.619]], "Zr": [[5.01, 1.814, 6.277], [1.62, 5.713, 8.776], [5.964, 1.488, 2.721], [9.259, 0.849, 3.801], [7.225, 3.934, 4.806]]}}, "structure_relaxed_by_dft": {"cubic_cell_side_angstrom": 10.954, "positions_angstrom": {"Hf": [[2.625, 2.775, 8.78], [0.772, 0.549, 0.146], [1.862, 8.058, 10.841], [4.766, 5.676, 10.39], [10.126, 4.366, 3.05], [2.007, 0.28, 5.713], [5.559, 4.621, 7.545], [6.887, 7.892, 8.473], [5.433, 9.524, 10.631], [1.166, 8.433, 7.153], [2.301, 4.268, 0.959], [5.564, 2.335, 10.125], [4.002, 4.195, 3.815], [3.314, 9.84, 2.412]], "Nb": [[1.788, 1.733, 2.849], [9.433, 6.536, 10.638], [8.453, 9.294, 2.018], [10.385, 3.449, 10.944], [9.417, 9.768, 6.808], [1.419, 3.461, 5.59], [1.993, 7.075, 3.471], [8.498, 0.256, 9.825], [10.404, 6.417, 5.522]], "O": [[5.953, 3.602, 3.235], [2.814, 9.672, 6.97], [7.166, 3.705, 6.821], [10.886, 6.231, 3.635], [0.35, 6.728, 10.237], [6.448, 2.636, 1.037], [9.192, 10.48, 0.503], [8.108, 5.065, 3.102], [3.68, 5.233, 8.479], [5.384, 5.258, 1.293], [5.068, 9.019, 8.47], [3.651, 8.956, 0.541], [8.611, 7.208, 9.189], [9.774, 9.8, 3.18], [7.896, 5.606, 0.425], [6.249, 6.474, 7.222], [8.981, 0.146, 5.566], [5.783, 0.283, 7.206], [9.067, 3.409, 1.375], [5.973, 5.856, 4.523], [0.618, 1.65, 4.919], [1.852, 1.209, 9.555], [2.218, 7.718, 8.785], [8.489, 6.0, 5.533], [6.078, 4.409, 9.515], [1.176, 2.569, 0.919], [4.072, 0.107, 5.392], [10.138, 1.67, 10.3], [1.439, 7.517, 5.257], [2.102, 10.859, 3.73], [0.426, 10.156, 6.21], [3.368, 3.012, 2.212], [8.921, 2.843, 4.044], [2.811, 6.065, 10.89], [0.985, 3.485, 3.324], [10.481, 8.866, 8.137], [4.844, 3.866, 5.735], [10.682, 4.355, 5.372], [3.453, 8.193, 3.635], [7.755, 8.69, 6.785], [2.48, 4.917, 5.082], [3.772, 3.459, 10.565], [7.582, 8.173, 3.597], [3.032, 2.435, 4.502], [9.246, 7.803, 1.096], [6.369, 1.814, 4.8], [2.574, 1.877, 6.85], [1.453, 3.969, 7.477], [0.845, 9.646, 10.561], [7.872, 0.427, 2.732], [1.32, 4.047, 9.966], [2.868, 5.547, 2.645], [0.154, 4.9, 1.266], [2.399, 0.427, 1.385], [9.666, 4.659, 9.796], [4.686, 2.6, 8.193], [0.386, 6.41, 7.246], [7.3, 9.734, 9.529], [5.015, 0.491, 10.48], [4.834, 0.042, 2.678], [6.66, 9.435, 1.205], [9.93, 8.174, 5.632], [7.426, 1.728, 9.682], [5.77, 7.359, 10.154], [0.043, 1.035, 2.329], [5.483, 8.503, 5.549], [9.308, 0.187, 8.184], [1.488, 8.086, 1.974]], "Ta": [[6.965, 7.301, 5.11], [4.752, 9.741, 6.736], [7.072, 4.434, 1.618]], "Zr": [[4.88, 1.79, 6.187], [1.636, 5.71, 8.754], [6.191, 1.415, 2.8], [9.592, 0.844, 3.836], [7.288, 3.901, 4.88]]}}, "run_times": ["melt and quench on the learned potential PET-MAD-S 1.6 (with VASP's single points, to correct its pressure), 6 runs (96 to 99 atoms): 4,127 to 12,843 s each on 4 vCPUs (AMD EPYC, Intel Xeon).", "r²SCAN+rVV10 relaxation in VASP, 6 runs (96 to 99 atoms): 256 to 2,530 s each on 16 vCPUs (AMD EPYC, Intel Xeon).", "r²SCAN response to a field in VASP, 4 runs (96 to 99 atoms): 1,507 to 3,408 s each on 16 vCPUs (AMD EPYC, Intel Xeon).", "r²SCAN+rVV10 force constants in VASP, 4 runs (96 to 99 atoms): 522 to 1,183 s each on 16 vCPUs (AMD EPYC, Intel Xeon).", "r²SCAN+rVV10 elastic constants in VASP, 5 runs (96 to 99 atoms): 623 to 1,358 s each on 16 vCPUs (AMD EPYC, Intel Xeon).", "HSE06 levels in VASP, 4 runs (96 to 99 atoms): 148 to 311 s each on 16 vCPUs (AMD EPYC, Intel Xeon).", "r²SCAN optical spectrum in VASP, 4 runs (96 to 99 atoms): 500 to 960 s each on 16 vCPUs (AMD EPYC, Intel Xeon).", "r²SCAN response to a field in VASP (again, by damped steps, as the Born charges had missed their sum rule) (99 atoms): 7,185 s on 16 vCPUs (AMD EPYC).", "r²SCAN+rVV10 elastic constants in VASP, with no result: 769 s on 16 vCPUs (AMD EPYC)."]}